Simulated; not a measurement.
{"formula": "Rb2MgI2Cl2", "space_group": "I4/mmm", "property": "spin–orbit splittings at the band edges", "method": {"name": "r²SCAN with spin–orbit coupling", "program": "dft", "known_error": "In our tests on 11 semiconductors with no atom heavier than tellurium, r²SCAN's split-off energies were typically 5% under the measured ones (in Carrier and Wei, arXiv:cond-mat/0403409), while its gaps are usually too narrow, and its spin splittings have had only one test against measurement (Sakano et al., arXiv:1205.3005)."}, "notes": ["The bands, and so the gap, were made self-consistent with spin–orbit coupling, with no atom moved.", "The crystal has an inversion, which with time reversal keeps every level twofold, so no band's spins are split.", "The remaining notes are on the crystal's structure and ground state.", "The gap of a halide in r²SCAN+rVV10 is typically 25 to 35% too narrow, by our tests.", "With spin–orbit coupling a gap in r²SCAN+rVV10 is usually too narrow, so it needn't be nearer the real one than the gap without."], "structure": {"cell": {"a": 5.091, "c": 17.824}, "sites": [["Rb", "4e", 0, 0, 0.3701], ["Mg", "2a", 0, 0, 0], ["I", "4e", 0, 0, 0.1637], ["Cl", "4c", 0, 0.5, 0]], "relaxed_in": "r²SCAN+rVV10", "starting_structure": "a calculated one from the Alexandria database"}, "values": {"r²SCAN_gap_without_the_coupling_eV": 4.29, "r²SCAN_gap_with_the_coupling_eV": 3.98, "valence_top_at": "Γ", "conduction_bottom_at": "Γ", "valence_spin_splitting_meV": 0, "valence_spin_splitting_coefficient_α_eV_Å": 0, "conduction_spin_splitting_meV": 0, "conduction_spin_splitting_coefficient_α_eV_Å": 0}, "ground_state": {"method": "r²SCAN+rVV10", "program": "dft", "energy_above_hull_meV_per_atom": 0, "magnetic_order": "none"}, "notes_on_the_results": {"notes": ["Without the coupling, neither edge is a threefold level that lies clear of the other bands, so no split-off energy is given."]}, "run_times": {"this_property": ["r²SCAN single point, 2 runs (7 atoms): 7 s (75 k-points) and 14 s (200 k-points) on 4 vCPUs (Intel Xeon).", "r²SCAN single point with band energies, 2 runs (7 atoms, 75 k-points): 8 s (bands at 3 k-points) and 9 s (bands at 49 k-points) on 4 vCPUs (Intel Xeon).", "r²SCAN+SOC single point with band energies (7 atoms, 75 k-points, with a search for the band edges over many further k-points): 8 s on 16 vCPUs (Intel Xeon).", "Together these used 4.7 vCPU-minutes."]}}